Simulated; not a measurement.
{"formula": "BaAgSb", "space_group": "R3m", "property": "band gap", "method": {"name": "HSE06, without phonons or spin–orbit coupling, but for the values that name the coupling", "program": "dft", "known_error": "In our tests on 80 compounds of Cu or Ag, HSE06 missed the measured gap by 0.35 eV on average, and was usually too narrow."}, "notes": ["The change that spin–orbit coupling makes to the gap is from HSE06 made self-consistent with it.", "Coordinates of k are in the reciprocal axes of the conventional cell."], "caution": "The crystal's structure or ground state is in some doubt; see the notes after the results.", "structure": {"cell": {"a": 4.825, "c": 28.821}, "sites": [["Ba", "3a", 0, 0, 0], ["Ba", "3a", 0, 0, 0.1615], ["Ag", "3a", 0, 0, 0.2689], ["Ag", "3a", 0, 0, 0.7489], ["Sb", "3a", 0, 0, 0.4143], ["Sb", "3a", 0, 0, 0.5854]], "relaxed_in": "r²SCAN+rVV10", "starting_structure": "a calculated one from the Alexandria database"}, "values": {"band_gap_eV": 0.43, "gap_type": "indirect", "valence_top_at": "zone-boundary point k = (0, 0, 1.5)", "conduction_bottom_at": "zone-boundary point k = (0.5, 0, 0.5)", "least_direct_gap_eV": 0.96, "least_direct_gap_at": "Γ", "band_gap_with_spin_orbit_eV": 0.26, "least_direct_gap_with_spin_orbit_eV": 0.81}, "ground_state": {"method": "r²SCAN+rVV10", "program": "dft", "energy_above_hull_meV_per_atom": 105, "band_gap_eV": 0.15, "band_gap_with_spin_orbit_eV": 0.0, "magnetic_order": "none"}, "notes_on_the_results": {"notes": ["The remaining notes are on the crystal's structure and ground state.", "The crystal's relaxation began in space group Cm with 6 atoms in the primitive cell, and ended within 0.03 Å of the higher symmetry of space group R3m.", "The crystal lies 105 meV per atom above another structure of this formula, one from the Materials Project in space group P6_3/mmc.", "Spin–orbit coupling takes the ground state's density of states at the Fermi level from 0.00 to 0.02 per eV per atom."]}, "run_times": {"this_property": ["HSE06 single point with band energies, 2 runs (6 atoms, 100 k-points): 58 s (bands at 4 k-points) and 74 s (bands at 5 k-points) on 16 vCPUs (Intel Xeon).", "HSE06 single point (6 atoms, 24 k-points): 15 s on 16 vCPUs (Intel Xeon).", "HSE06+SOC single point (6 atoms, 24 k-points): 48 s on 16 vCPUs (AMD EPYC).", "Together these used 52 vCPU-minutes."]}}